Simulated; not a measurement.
{"formula": "VGaAl", "space_group": "Cmmm", "property": "plasma frequency and Fermi velocity", "method": {"name": "r²SCAN", "program": "The DFT code and BoltzTraP2 26.3.1", "known_error": "In our tests on 28 metals, its plasma frequencies missed the measured ones by 13% in the median and were mostly too high, most of all in the magnets Fe and FeSn, at 1.7 and 2.6 times the measured."}, "notes": ["BoltzTraP2 interpolated the bands from 2550 irreducible k-points. The sums over the Fermi surface are at 300 K, without spin–orbit coupling. The plasma frequency is Drude's, unscreened. All electrons are taken to have one mean free path λ, which isn't calculated. Correlations that make electrons heavier are left out."], "values": {"plasma_frequency_eV": 3.34, "rms_fermi_velocity_1e5_m_per_s": 4.56, "resistivity_times_mean_free_path_1e-16_ohm_m2": 21.7, "lowest_plasma_frequency_eV": 1.48, "highest_plasma_frequency_eV": 4.69, "resistivity_times_mean_free_path_along_best_axis_1e-16_ohm_m2": 11.8, "resistivity_times_mean_free_path_along_worst_axis_1e-16_ohm_m2": 87.9}, "structure": {"cell": {"a": 5.333, "b": 12.847, "c": 2.684}, "sites": [["V", "4g", 0.2415, 0, 0], ["Ga", "4j", 0, 0.3532, 0.5], ["Al", "4j", 0, 0.1542, 0.5]], "relaxed_in": "r²SCAN", "starting_structure": "a calculated one from the Alexandria database"}, "ground_state": {"method": "r²SCAN", "program": "dft", "energy_above_hull_meV_per_atom": 94, "magnetic_order": "none"}, "notes_on_the_results": {"notes": ["The plasma frequency is 4.69 eV along c, 3.04 along a and 1.48 along b, with a root mean square of 3.34. On their own k-mesh, these sums have 0.31 states per eV and atom at the Fermi level.", "The resistivity times λ is 11.8 × 10⁻¹⁶ Ω m² along c, 23.9 along a and 87.9 along b, with a harmonic mean of 21.7."]}, "run_times": {"this_property": ["r²SCAN single point with band energies, 4 runs (6 atoms, 486 k-points): from 18 s (bands at 152 k-points) to 29 s (bands at 320 k-points) on 4 vCPUs (Intel Xeon), summing to 95 s.", "r²SCAN single point with band energies, 3 runs (6 atoms, 486 k-points): from 6 s (bands at 965 k-points) to 24 s (bands at 2,550 k-points) on 16 vCPUs, summing to 37 s.", "BoltzTraP2, band interpolation and Boltzmann transport, 4 runs (6 atoms, 4 bands): from 4 s (152 irreducible k-points) to 36 s (2,550 irreducible k-points) on 4 vCPUs (AMD EPYC), summing to 51 s.", "Together these used 20 vCPU-minutes."]}}